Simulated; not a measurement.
{"formula": "Cu3ZnF8", "space_group": "Cm", "property": "altermagnetism and spin splitting", "method": {"name": "r²SCAN+U (U = 3 eV on Cu)", "program": "dft", "known_error": "Its classing of a given order agreed with a second analysis for all 137 antiferromagnets in our tests, so it is as sure as the calculated order and structure."}, "notes": ["The remaining notes are on the crystal's structure and ground state.", "In our tests on five chlorides and bromides, the gap in r²SCAN with a U was up to 1.5 eV too narrow. We have tested no fluoride, whose gap may be several eV too narrow.", "r²SCAN+U can choose the wrong magnetic order, or give one to a crystal that really has none."], "structure": {"cell": {"a": 13.474, "b": 3.833, "c": 6.598, "beta": 110.52}, "sites": [["Cu", "2a", 0, 0, 0], ["Cu", "2a", 0.0967, 0, 0.5875], ["Cu", "2a", 0.2994, 0, 0.0049], ["Zn", "2a", 0.3915, 0, 0.5945], ["F", "2a", 0.0762, 0, 0.2961], ["F", "2a", 0.1303, 0, 0.8865], ["F", "2a", 0.267, 0, 0.6942], ["F", "2a", 0.3135, 0, 0.2947], ["F", "2a", 0.4766, 0, 0.9662], ["F", "2a", 0.5401, 0, 0.5699], ["F", "2a", 0.8345, 0, 0.0159], ["F", "2a", 0.9229, 0, 0.681]], "relaxed_in": "r²SCAN+U (U = 3 eV on Cu)", "starting_structure": "a calculated one from the Alexandria database"}, "values": {"is_altermagnet": false, "largest_spin_moment_within_a_sphere_μB": 0.81}, "ground_state": {"method": "r²SCAN+U", "program": "dft", "energy_above_hull_meV_per_atom": 77, "magnetic_order": "antiferromagnetic"}, "notes_on_the_results": {"notes": ["In the calculated order, spins are opposed in all of the Cu2–Cu3 pairs at 3.13 Å and in half of the Cu1–Cu3 pairs at 3.32 Å. An element's sites are numbered as they come in the structure. The real crystal's pattern can be another.", "It isn't an altermagnet, since a translation takes one spin's atoms to the other's, which makes the two spins' bands the same at every k-point. None of the orders that were searched is one."]}}